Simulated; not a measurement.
{"material": "LaTe on AlGaN₂(000-1)", "family": "contacts to nitride semiconductors", "design": {"semiconductor": "AlGaN2", "face": "(000-1)", "contact": "LaTe"}, "name": "LaTe on AlGaN₂(000-1)", "semiconductor": "AlGaN2", "semiconductor_face": "(000-1)", "contact": "LaTe", "contact_structure": "relaxed from COD 4344351", "contact_space_group": "Fm-3m", "spin": "none, so any magnetic order is left out", "terminating_element": null, "segregated_element": null, "method": "Periodic cells of alternating semiconductor and contact, each with two interfaces and its own orientation of the contact, which takes the strain. The learned potential PET-MAD chose each cell's endings and arrangement. Our DFT code then relaxed all but the semiconductor's middle in r²SCAN (PAW, 480 eV). A barrier joins r²SCAN's Fermi level to the bulk's HSE06 band edges through the electrostatic potential in that middle, with spin–orbit coupling in the valence edge. It is the named face's, and the interface energy is the mean of that face's and the opposite one's. The interface energy is against the bulk semiconductor and the strained contact, whose strain energy is the learned potential's, at the chemical potentials given, which are in the middle of any range that is left free, and against the pure element for any added atoms. That with no reservoir has each cell at the potentials that favour it least, of those that the two crystals allow with the difference between the two mixed elements held as given. A relaxation has settled once its forces are under 0.12 eV/Å and the next step promises under 0.03 eV, or once they are under 0.35 eV/Å and two steps have gained under 0.03 eV.", "check_against_measurements": {"summary": "This method failed its comparison with measurements on such contacts. Against published electron barriers of 13 contacts on GaN and AlN, it was 1.16 eV off (root mean square), though studies of n-type and p-type layers differ by more than that among themselves. Within one study, the difference between two contacts was 1.00 eV off, which is worse than the 0.42 eV of predicting none. AlGaN₂, BN, most compounds and interface energies are unchecked. That comparison came before the search was made to favour stoichiometric faces, and a rerun of most of its cases was still worse than predicting none. The calculated gaps of GaN and AlN are 3.15 and 5.61 eV, against a measured 3.43 (Liu et al., MRS Proceedings) and 6.02 (Physical Review B 82, 075208, 2010). So these values are this method's, and aren't known to be a real contact's.", "properties": {}}, "notes": ["across this face the ordered alloy is a stack of pure planes, and each face is tried with only three of its four endings, so which parent compound's layer the contact meets, and a surplus of up to a plane, needn't be a preference", "on this polar face the barrier is rough, as the potential's slope in the semiconductor's middle is followed in a straight line to the face", "every interface is clean and at 0 K; the search lets the outer 3 to 4 Å of each crystal mix, which for a reactive metal can take up most or all of the contact, as that may be only 11 Å thick", "the search is short and can miss the lowest arrangement, and the barriers have no image lowering or band bending", "the k-mesh is shifted to leave out the zone's centre, so states at a band's very edge aren't sampled; a negative barrier means that the Fermi level lies in the band, and its size is rough", "VASP supplied the band edges' small steps from the k-mesh to the true extrema, and the spin–orbit shift", "the two mixed elements' chemical potentials differ as the energies of formation of AlN and GaN do, or as nearly as the contact allows", "in choosing the cells, any more or less N than a stoichiometric face has was priced at whichever end of the semiconductor's range of chemical potentials favours it least", "AlGaN₂ is an ordered crystal, which stands for the alloy with equal parts", "the search could add or remove outer atoms, so the element that meets the contact needn't be the one that usually ends this face"], "electron_barrier_eV": 1.79, "hole_barrier_eV": 2.4, "hse06_band_gap_eV": 4.18, "interface_energy_J_per_m2": 1.79, "interface_energy_with_no_reservoir_J_per_m2": 2.7, "values_are": "means over the cells", "cells_without_a_result": 0, "barrier_standard_error_eV": 0.19, "barrier_standard_error_is": "from the 0.27 eV by which such a contact's cells usually scatter", "chemical_potentials_against_the_elements_eV": {"Al": -2.6, "Ga": -0.65, "N": -0.65, "La": -1.84, "Te": -1.84}, "cells": [{"contact_face": "(111)", "contact_strains_percent": [4.6, 4.6], "area_angstrom2": 60.0, "formula": "Al32Ga29La15N63Te12", "electron_barrier_eV": 1.67, "hole_barrier_eV": 2.51, "interface_energy_J_per_m2": 1.59, "rough_electron_barrier_at_the_opposite_face_eV": 0.16, "depth_of_the_deepest_atom_whose_bonding_differs_from_the_bulks_angstrom": 5.2, "k_mesh": [4, 4, 1], "largest_force_eV_per_angstrom": 0.079, "relaxation_settled": true, "thickest_mixed_layer_angstrom": 0.0, "contact_atoms": 27, "contact_atoms_over_3.6_angstrom_from_the_semiconductors": 21, "structure_from_the_learned_potential": {"lattice_angstrom": [[6.291, 5.448, 0.0], [-7.864, 2.724, 0.0], [2.579, 0.84, 39.186]], "species": ["Te", "Te", "Te", "La", "La", "La", "N", "N", "N", "N", "N", "N", "N", "Ga", "Al", "Al", "Al", "Al", "Ga", "Ga", "Ga", "N", "N", "Ga", "N", "N", "N", "N", "N", "Ga", "Ga", "Ga", "Al", "Al", "Al", "Al", "Al", "Al", "Al", "N", "N", "N", "N", "N", "N", "N", "Ga", "Ga", "Ga", "Ga", "Ga", "Ga", "Ga", "N", "N", "N", "N", "N", "N", "N", "Al", "Al", "Al", "Al", "Al", "Al", "Al", "N", "N", "N", "N", "N", "N", "N", "Ga", "Ga", "Ga", "Ga", "Ga", "Ga", "Ga", "N", "N", "N", "N", "N", "N", "N", "Al", "Al", "Al", "Al", "Al", "Al", "Al", "N", "N", "N", "N", "N", "N", "N", "Ga", "Ga", "Ga", "Ga", "Ga", "Ga", "Ga", "N", "N", "N", "N", "N", "N", "N", "Al", "Al", "Al", "Al", "Al", "Al", "Al", "N", "N", "N", "N", "N", "N", "N", "La", "La", "La", "Te", "Te", "Te", "La", "La", "La", "Te", "Te", "Te", "La", "La", "La", "Te", "Te", "Te", "La", "La", "La"], "cartesian_positions_angstrom": [[-3.915, 3.695, -14.26], [5.125, 5.549, -14.15], [0.543, 4.46, -14.049], [0.072, 7.454, -12.941], [-3.288, 5.79, -11.787], [-1.364, 2.585, -11.799], [-1.253, 6.582, -10.942], [1.732, 6.522, -11.092], [-6.249, 3.764, -10.897], [-2.958, 3.808, -10.589], [-1.522, 0.82, -10.167], [3.074, 3.797, -10.009], [0.104, 3.686, -10.048], [0.199, 5.474, -10.585], [-1.377, 8.212, -10.065], [3.104, 5.587, -10.358], [-4.58, 2.869, -10.455], [1.632, 2.744, -10.26], [-2.919, 3.754, -8.517], [-1.518, 0.996, -8.126], [3.207, 3.697, -8.012], [-1.376, 8.19, -8.12], [-4.557, 2.748, -8.684], [0.078, 3.656, -8.035], [0.12, 5.467, -7.334], [3.229, 5.526, -7.354], [1.655, 2.69, -7.388], [-3.099, 5.426, -7.441], [-1.549, 2.793, -7.463], [-1.49, 6.375, -7.665], [-5.904, 3.463, -7.508], [1.654, 6.716, -7.472], [-4.759, 2.698, -5.329], [-3.172, 5.388, -5.468], [-1.594, 2.753, -5.5], [0.043, 5.413, -5.39], [0.001, 0.021, -5.068], [1.579, 2.754, -5.422], [3.185, 5.437, -5.411], [-6.318, 3.679, -4.776], [3.171, 3.624, -4.881], [-3.151, 3.618, -4.856], [-1.575, 6.35, -4.953], [-1.566, 0.934, -4.888], [-0.014, 3.618, -4.88], [1.595, 6.297, -4.794], [-6.291, 3.632, -2.846], [3.145, 3.632, -2.846], [-3.145, 3.632, -2.846], [-1.573, 6.356, -2.846], [-1.573, 0.908, -2.846], [0.0, 3.632, -2.846], [1.573, 6.356, -2.846], [-4.718, 2.724, -2.178], [-3.145, 5.448, -2.178], [-1.573, 2.724, -2.178], [0.0, 5.448, -2.178], [0.0, 0.0, -2.178], [1.573, 2.724, -2.178], [3.145, 5.448, -2.178], [-4.718, 2.724, -0.286], [-3.145, 5.448, -0.286], [-1.573, 2.724, -0.286], [0.0, 5.448, -0.286], [0.0, 0.0, -0.286], [1.573, 2.724, -0.286], [3.145, 5.448, -0.286], [-6.291, 3.632, 0.286], [3.145, 3.632, 0.286], [-3.145, 3.632, 0.286], [-1.573, 6.356, 0.286], [-1.573, 0.908, 0.286], [0.0, 3.632, 0.286], [1.573, 6.356, 0.286], [-6.291, 3.632, 2.252], [3.145, 3.632, 2.252], [-3.145, 3.632, 2.252], [-1.573, 6.356, 2.252], [-1.573, 0.908, 2.252], [0.0, 3.632, 2.252], [1.573, 6.356, 2.252], [-4.718, 2.724, 2.919], [-3.145, 5.448, 2.919], [-1.573, 2.724, 2.919], [0.0, 5.448, 2.919], [0.0, 0.0, 2.919], [1.573, 2.724, 2.919], [3.145, 5.448, 2.919], [-4.721, 2.721, 4.807], [-3.148, 5.455, 4.81], [-1.575, 2.718, 4.81], [0.008, 5.449, 4.81], [0.0, 0.006, 4.807], [1.579, 2.723, 4.807], [3.146, 5.448, 4.812], [-6.291, 3.632, 5.402], [3.14, 3.636, 5.407], [-3.153, 3.633, 5.376], [-1.567, 6.362, 5.376], [-1.574, 0.901, 5.407], [0.003, 3.624, 5.376], [1.579, 6.358, 5.407], [-1.553, 6.375, 7.312], [-3.171, 3.642, 7.312], [0.005, 3.607, 7.312], [-6.29, 3.634, 7.355], [3.133, 3.652, 7.369], [-1.582, 0.889, 7.368], [1.595, 6.359, 7.368], [0.002, 5.424, 7.969], [-3.125, 5.464, 7.97], [-1.596, 2.736, 7.969], [-7.853, 2.726, 8.057], [-4.723, 2.735, 8.057], [1.567, 2.717, 8.057], [3.145, 5.45, 8.098], [-0.001, 5.348, 9.803], [-3.056, 5.5, 9.805], [-1.659, 2.779, 9.804], [-7.854, 2.726, 9.935], [1.568, 2.72, 9.935], [-4.72, 2.735, 9.935], [3.146, 5.451, 10.027], [-1.556, 0.976, 10.533], [1.506, 6.34, 10.534], [3.194, 3.587, 10.535], [-3.175, 3.705, 10.552], [-1.496, 6.349, 10.553], [-0.046, 3.574, 10.553], [-6.29, 3.635, 10.727], [-0.616, 2.02, 12.396], [0.135, 6.626, 12.398], [-4.235, 4.978, 12.399], [3.146, 5.44, 14.176], [-1.575, 4.538, 14.366], [-6.292, 3.63, 14.58], [1.108, 3.751, 16.252], [-2.239, 7.252, 16.244], [-3.592, 2.605, 16.238], [-4.213, 5.369, 17.902], [0.484, 6.414, 17.895], [-0.988, 1.824, 17.896], [-1.548, 4.54, 19.653], [3.148, 5.425, 19.657], [-6.317, 3.637, 19.731], [1.024, 3.632, 21.476], [-2.094, 7.209, 21.457], [-3.64, 2.763, 21.412], [-4.231, 5.472, 23.118], [0.6, 6.411, 23.074], [-1.1, 1.725, 23.078]]}, "structure_relaxed_in_r2scan": {"lattice_angstrom": [[6.291, 5.448, 0.0], [-7.864, 2.724, 0.0], [1.852, 1.227, 39.178]], "species": ["Te", "Te", "Te", "La", "La", "La", "N", "N", "N", "N", "N", "N", "N", "Ga", "Al", "Al", "Al", "Al", "Ga", "Ga", "Ga", "N", "N", "Ga", "N", "N", "N", "N", "N", "Ga", "Ga", "Ga", "Al", "Al", "Al", "Al", "Al", "Al", "Al", "N", "N", "N", "N", "N", "N", "N", "Ga", "Ga", "Ga", "Ga", "Ga", "Ga", "Ga", "N", "N", "N", "N", "N", "N", "N", "Al", "Al", "Al", "Al", "Al", "Al", "Al", "N", "N", "N", "N", "N", "N", "N", "Ga", "Ga", "Ga", "Ga", "Ga", "Ga", "Ga", "N", "N", "N", "N", "N", "N", "N", "Al", "Al", "Al", "Al", "Al", "Al", "Al", "N", "N", "N", "N", "N", "N", "N", "Ga", "Ga", "Ga", "Ga", "Ga", "Ga", "Ga", "N", "N", "N", "N", "N", "N", "N", "Al", "Al", "Al", "Al", "Al", "Al", "Al", "N", "N", "N", "N", "N", "N", "N", "La", "La", "La", "Te", "Te", "Te", "La", "La", "La", "Te", "Te", "Te", "La", "La", "La", "Te", "Te", "Te", "La", "La", "La"], "cartesian_positions_angstrom": [[-3.326, 3.429, -14.251], [5.884, 5.197, -14.088], [1.378, 3.902, -14.143], [0.839, 6.777, -13.2], [-3.042, 5.746, -11.627], [-1.24, 2.638, -11.735], [-1.345, 6.499, -9.891], [1.749, 6.468, -10.994], [-6.219, 3.764, -10.816], [-2.954, 3.741, -10.476], [-1.467, 0.828, -10.012], [3.146, 3.774, -9.962], [0.154, 3.641, -9.934], [-0.072, 5.365, -10.818], [-1.364, 8.258, -10.232], [3.147, 5.567, -10.292], [-4.61, 2.821, -10.429], [1.681, 2.771, -10.296], [-2.951, 3.735, -8.457], [-1.479, 0.988, -8.012], [3.226, 3.674, -7.985], [-1.492, 8.218, -7.314], [-4.631, 2.736, -8.62], [0.09, 3.66, -8.012], [0.081, 5.467, -7.276], [3.198, 5.534, -7.331], [1.674, 2.701, -7.304], [-3.084, 5.424, -7.4], [-1.556, 2.804, -7.4], [-1.484, 6.371, -7.996], [-5.949, 3.489, -7.444], [1.6, 6.646, -7.499], [-4.752, 2.705, -5.268], [-3.133, 5.416, -5.467], [-1.589, 2.745, -5.465], [-0.008, 5.437, -5.38], [-0.01, 0.004, -5.393], [1.582, 2.756, -5.38], [3.185, 5.444, -5.39], [-6.329, 3.665, -4.767], [3.176, 3.63, -4.843], [-3.15, 3.626, -4.825], [-1.58, 6.355, -4.837], [-1.568, 0.931, -4.841], [-0.012, 3.629, -4.834], [1.587, 6.306, -4.777], [-6.291, 3.632, -2.846], [3.145, 3.632, -2.846], [-3.145, 3.632, -2.846], [-1.573, 6.356, -2.846], [-1.573, 0.908, -2.846], [0.0, 3.632, -2.846], [1.573, 6.356, -2.846], [-4.718, 2.724, -2.178], [-3.145, 5.448, -2.178], [-1.573, 2.724, -2.178], [0.0, 5.448, -2.178], [0.0, 0.0, -2.178], [1.573, 2.724, -2.178], [3.145, 5.448, -2.178], [-4.718, 2.724, -0.286], [-3.145, 5.448, -0.286], [-1.573, 2.724, -0.286], [0.0, 5.448, -0.286], [0.0, 0.0, -0.286], [1.573, 2.724, -0.286], [3.145, 5.448, -0.286], [-6.291, 3.632, 0.286], [3.145, 3.632, 0.286], [-3.145, 3.632, 0.286], [-1.573, 6.356, 0.286], [-1.573, 0.908, 0.286], [0.0, 3.632, 0.286], [1.573, 6.356, 0.286], [-6.291, 3.632, 2.252], [3.145, 3.632, 2.252], [-3.145, 3.632, 2.252], [-1.573, 6.356, 2.252], [-1.573, 0.908, 2.252], [0.0, 3.632, 2.252], [1.573, 6.356, 2.252], [-4.718, 2.724, 2.919], [-3.145, 5.448, 2.919], [-1.573, 2.724, 2.919], [0.0, 5.448, 2.919], [0.0, 0.0, 2.919], [1.573, 2.724, 2.919], [3.145, 5.448, 2.919], [-4.722, 2.72, 4.816], [-3.149, 5.454, 4.819], [-1.576, 2.718, 4.819], [0.007, 5.448, 4.819], [-0.001, 0.005, 4.816], [1.577, 2.723, 4.816], [3.146, 5.448, 4.822], [-6.291, 3.632, 5.387], [3.141, 3.636, 5.395], [-3.152, 3.634, 5.367], [-1.568, 6.361, 5.366], [-1.574, 0.902, 5.395], [0.002, 3.625, 5.367], [1.578, 6.358, 5.395], [-1.554, 6.373, 7.323], [-3.169, 3.639, 7.324], [0.005, 3.608, 7.324], [-6.291, 3.632, 7.358], [3.135, 3.65, 7.378], [-1.582, 0.89, 7.378], [1.593, 6.357, 7.378], [0.002, 5.426, 7.952], [-3.127, 5.461, 7.95], [-1.593, 2.733, 7.953], [-7.854, 2.725, 8.026], [-4.724, 2.731, 8.027], [1.569, 2.715, 8.026], [3.146, 5.448, 8.072], [-0.011, 5.351, 9.818], [-3.056, 5.486, 9.816], [-1.651, 2.782, 9.82], [-7.847, 2.715, 9.939], [1.56, 2.714, 9.94], [-4.72, 2.743, 9.941], [3.146, 5.448, 10.039], [-1.554, 0.968, 10.493], [1.512, 6.341, 10.492], [3.19, 3.587, 10.491], [-3.173, 3.699, 10.506], [-1.502, 6.345, 10.509], [-0.043, 3.576, 10.509], [-6.292, 3.632, 10.65], [-0.678, 1.965, 12.445], [0.217, 6.576, 12.448], [-4.225, 5.071, 12.449], [3.161, 5.43, 14.1], [-1.565, 4.528, 14.367], [-6.274, 3.622, 14.524], [1.13, 3.73, 16.151], [-2.204, 7.296, 16.155], [-3.603, 2.562, 16.126], [-4.179, 5.349, 17.879], [0.492, 6.374, 17.89], [-0.99, 1.835, 17.898], [-1.531, 4.526, 19.67], [3.158, 5.412, 19.614], [-6.304, 3.597, 19.703], [1.063, 3.601, 21.404], [-2.1, 7.216, 21.412], [-3.63, 2.669, 21.387], [-4.207, 5.397, 23.094], [0.569, 6.301, 23.106], [-1.033, 1.733, 23.144]]}}, {"contact_face": "(111)", "contact_strains_percent": [4.6, 4.6], "area_angstrom2": 60.0, "formula": "Al33Ga28La15N63Te12", "electron_barrier_eV": 1.9, "hole_barrier_eV": 2.28, "interface_energy_J_per_m2": 1.98, "rough_electron_barrier_at_the_opposite_face_eV": -0.28, "depth_of_the_deepest_atom_whose_bonding_differs_from_the_bulks_angstrom": 5.3, "k_mesh": [4, 4, 1], "largest_force_eV_per_angstrom": 0.099, "relaxation_settled": true, "thickest_mixed_layer_angstrom": 0.0, "contact_atoms": 27, "contact_atoms_over_3.6_angstrom_from_the_semiconductors": 19, "structure_from_the_learned_potential": {"lattice_angstrom": [[6.291, 5.448, 0.0], [-7.864, 2.724, 0.0], [-0.484, 3.77, 39.493]], "species": ["Te", "Te", "Te", "La", "La", "La", "N", "N", "N", "N", "N", "N", "N", "Al", "Al", "Al", "Al", "Al", "Ga", "Ga", "Ga", "N", "Ga", "N", "N", "N", "N", "N", "N", "Ga", "Ga", "Ga", "Al", "Al", "Al", "Al", "Al", "Al", "Al", "N", "N", "N", "N", "N", "N", "N", "Ga", "Ga", "Ga", "Ga", "Ga", "Ga", "Ga", "N", "N", "N", "N", "N", "N", "N", "Al", "Al", "Al", "Al", "Al", "Al", "Al", "N", "N", "N", "N", "N", "N", "N", "Ga", "Ga", "Ga", "Ga", "Ga", "Ga", "Ga", "N", "N", "N", "N", "N", "N", "N", "Al", "Al", "Al", "Al", "Al", "Al", "Al", "N", "N", "N", "N", "N", "N", "N", "Ga", "Ga", "Ga", "Ga", "Ga", "Ga", "Ga", "N", "N", "N", "N", "N", "N", "N", "Al", "Al", "Al", "Al", "Al", "Al", "Al", "N", "N", "N", "N", "N", "N", "N", "La", "La", "La", "Te", "Te", "Te", "La", "La", "La", "Te", "Te", "Te", "La", "La", "La", "Te", "Te", "Te", "La", "La", "La"], "cartesian_positions_angstrom": [[-1.613, 5.225, -14.597], [1.518, 1.811, -14.56], [3.142, 6.26, -14.385], [0.289, 7.231, -12.917], [-3.355, 5.856, -11.843], [-1.427, 2.767, -11.87], [-1.287, 6.593, -11.15], [-6.257, 3.813, -11.066], [1.512, 6.579, -10.891], [-3.064, 3.884, -10.642], [-1.671, 0.868, -10.526], [0.038, 3.744, -10.245], [2.999, 3.833, -10.06], [0.005, 5.648, -10.153], [-1.491, 8.296, -10.42], [2.97, 5.611, -10.488], [1.555, 2.807, -10.449], [-4.684, 2.97, -10.382], [-2.963, 3.956, -8.489], [-1.609, 1.107, -8.342], [3.17, 3.77, -8.061], [-1.499, 8.408, -8.607], [0.034, 3.737, -8.173], [0.028, 5.698, -8.228], [-4.638, 3.018, -8.576], [3.171, 5.638, -7.452], [1.581, 2.82, -7.377], [-3.071, 5.612, -7.443], [-1.584, 2.879, -7.559], [1.54, 6.798, -7.586], [-1.468, 6.782, -7.554], [-6.232, 3.607, -7.669], [-4.794, 2.693, -5.338], [-3.175, 5.424, -5.49], [-1.604, 2.741, -5.565], [-0.004, 5.442, -5.072], [0.068, -0.028, -5.333], [1.579, 2.775, -5.433], [3.213, 5.47, -5.48], [-6.29, 3.698, -4.772], [3.161, 3.659, -4.898], [-3.174, 3.612, -4.926], [-1.605, 6.302, -4.786], [-1.532, 0.934, -4.918], [-0.029, 3.627, -4.912], [1.602, 6.302, -4.802], [-6.291, 3.632, -2.846], [3.145, 3.632, -2.846], [-3.145, 3.632, -2.846], [-1.573, 6.356, -2.846], [-1.573, 0.908, -2.846], [0.0, 3.632, -2.846], [1.573, 6.356, -2.846], [-4.718, 2.724, -2.178], [-3.145, 5.448, -2.178], [-1.573, 2.724, -2.178], [0.0, 5.448, -2.178], [0.0, 0.0, -2.178], [1.573, 2.724, -2.178], [3.145, 5.448, -2.178], [-4.718, 2.724, -0.286], [-3.145, 5.448, -0.286], [-1.573, 2.724, -0.286], [0.0, 5.448, -0.286], [0.0, 0.0, -0.286], [1.573, 2.724, -0.286], [3.145, 5.448, -0.286], [-6.291, 3.632, 0.286], [3.145, 3.632, 0.286], [-3.145, 3.632, 0.286], [-1.573, 6.356, 0.286], [-1.573, 0.908, 0.286], [0.0, 3.632, 0.286], [1.573, 6.356, 0.286], [-6.291, 3.632, 2.252], [3.145, 3.632, 2.252], [-3.145, 3.632, 2.252], [-1.573, 6.356, 2.252], [-1.573, 0.908, 2.252], [0.0, 3.632, 2.252], [1.573, 6.356, 2.252], [-4.718, 2.724, 2.919], [-3.145, 5.448, 2.919], [-1.573, 2.724, 2.919], [0.0, 5.448, 2.919], [0.0, 0.0, 2.919], [1.573, 2.724, 2.919], [3.145, 5.448, 2.919], [-4.721, 2.731, 4.811], [-3.144, 5.453, 4.806], [-1.564, 2.725, 4.811], [-0.004, 5.446, 4.807], [0.005, -0.002, 4.807], [1.573, 2.725, 4.814], [3.144, 5.443, 4.811], [-6.298, 3.635, 5.404], [3.146, 3.624, 5.403], [-3.139, 3.638, 5.376], [-1.573, 6.356, 5.404], [-1.569, 0.901, 5.378], [0.005, 3.636, 5.407], [1.565, 6.357, 5.372], [1.546, 6.366, 7.308], [-3.121, 3.653, 7.314], [-1.564, 0.883, 7.318], [-1.573, 6.358, 7.358], [3.14, 3.612, 7.364], [-6.308, 3.648, 7.367], [0.018, 3.639, 7.371], [3.121, 5.459, 7.959], [-4.697, 2.742, 7.957], [-1.571, 2.7, 7.977], [-0.006, 5.463, 8.063], [-3.133, 5.45, 8.066], [-1.578, 8.159, 8.07], [1.572, 2.726, 8.079], [3.059, 5.511, 9.793], [-4.621, 2.771, 9.79], [-1.58, 2.616, 9.818], [0.015, 5.481, 9.946], [-3.14, 5.442, 9.949], [-1.586, 8.161, 9.958], [1.572, 2.732, 9.994], [3.149, 3.696, 10.523], [-6.243, 3.602, 10.52], [-0.052, 3.619, 10.524], [1.554, 6.45, 10.544], [-1.631, 0.835, 10.544], [-3.068, 3.619, 10.559], [-1.574, 6.344, 10.771], [-1.361, 3.985, 12.391], [4.014, 4.737, 12.409], [-5.73, 2.426, 12.435], [-0.392, 1.108, 14.318], [1.143, 5.338, 14.361], [-3.842, 4.611, 14.377], [-1.558, 6.44, 16.177], [1.553, 2.765, 16.31], [-3.105, 1.85, 16.216], [-1.091, 3.728, 17.883], [-5.733, 2.728, 17.878], [3.709, 4.589, 17.878], [-0.509, 0.969, 19.601], [1.067, 5.479, 19.636], [-3.692, 4.586, 19.664], [-1.565, 6.436, 21.431], [1.527, 2.755, 21.44], [-3.106, 1.839, 21.431], [-1.092, 3.731, 23.1], [-5.69, 2.771, 23.1], [3.613, 4.529, 23.087]]}, "structure_relaxed_in_r2scan": {"lattice_angstrom": [[6.291, 5.448, 0.0], [-7.864, 2.724, 0.0], [-0.594, 3.882, 39.293]], "species": ["Te", "Te", "Te", "La", "La", "La", "N", "N", "N", "N", "N", "N", "N", "Al", "Al", "Al", "Al", "Al", "Ga", "Ga", "Ga", "N", "Ga", "N", "N", "N", "N", "N", "N", "Ga", "Ga", "Ga", "Al", "Al", "Al", "Al", "Al", "Al", "Al", "N", "N", "N", "N", "N", "N", "N", "Ga", "Ga", "Ga", "Ga", "Ga", "Ga", "Ga", "N", "N", "N", "N", "N", "N", "N", "Al", "Al", "Al", "Al", "Al", "Al", "Al", "N", "N", "N", "N", "N", "N", "N", "Ga", "Ga", "Ga", "Ga", "Ga", "Ga", "Ga", "N", "N", "N", "N", "N", "N", "N", "Al", "Al", "Al", "Al", "Al", "Al", "Al", "N", "N", "N", "N", "N", "N", "N", "Ga", "Ga", "Ga", "Ga", "Ga", "Ga", "Ga", "N", "N", "N", "N", "N", "N", "N", "Al", "Al", "Al", "Al", "Al", "Al", "Al", "N", "N", "N", "N", "N", "N", "N", "La", "La", "La", "Te", "Te", "Te", "La", "La", "La", "Te", "Te", "Te", "La", "La", "La", "Te", "Te", "Te", "La", "La", "La"], "cartesian_positions_angstrom": [[-1.472, 5.155, -14.501], [1.608, 1.827, -14.384], [3.256, 6.052, -14.055], [0.328, 7.222, -12.88], [-3.321, 5.88, -11.911], [-1.396, 2.818, -11.882], [-1.304, 6.639, -11.062], [-6.256, 3.879, -10.978], [1.496, 6.633, -10.771], [-3.027, 3.937, -10.597], [-1.666, 0.969, -10.417], [0.059, 3.827, -10.158], [3.021, 3.909, -10.081], [-0.005, 5.725, -10.064], [-1.492, 8.355, -10.396], [2.994, 5.674, -10.609], [1.568, 2.894, -10.479], [-4.663, 3.034, -10.383], [-2.937, 4.008, -8.528], [-1.61, 1.16, -8.369], [3.191, 3.833, -8.108], [-1.472, 8.48, -8.576], [0.035, 3.767, -8.155], [0.022, 5.739, -8.066], [-4.612, 3.075, -8.573], [3.196, 5.67, -7.421], [1.606, 2.878, -7.36], [-3.091, 5.637, -7.438], [-1.577, 2.916, -7.517], [1.587, 6.872, -7.557], [-1.517, 6.875, -7.492], [-6.192, 3.7, -7.751], [-4.768, 2.682, -5.352], [-3.171, 5.439, -5.497], [-1.608, 2.755, -5.556], [-0.004, 5.462, -5.182], [0.03, -0.045, -5.335], [1.587, 2.786, -5.435], [3.211, 5.489, -5.481], [-6.295, 3.69, -4.788], [3.165, 3.671, -4.87], [-3.171, 3.629, -4.881], [-1.595, 6.286, -4.744], [-1.542, 0.952, -4.862], [-0.021, 3.642, -4.89], [1.592, 6.296, -4.766], [-6.291, 3.632, -2.846], [3.145, 3.632, -2.846], [-3.145, 3.632, -2.846], [-1.573, 6.356, -2.846], [-1.573, 0.908, -2.846], [0.0, 3.632, -2.846], [1.573, 6.356, -2.846], [-4.718, 2.724, -2.178], [-3.145, 5.448, -2.178], [-1.573, 2.724, -2.178], [0.0, 5.448, -2.178], [0.0, 0.0, -2.178], [1.573, 2.724, -2.178], [3.145, 5.448, -2.178], [-4.718, 2.724, -0.286], [-3.145, 5.448, -0.286], [-1.573, 2.724, -0.286], [0.0, 5.448, -0.286], [0.0, 0.0, -0.286], [1.573, 2.724, -0.286], [3.145, 5.448, -0.286], [-6.291, 3.632, 0.286], [3.145, 3.632, 0.286], [-3.145, 3.632, 0.286], [-1.573, 6.356, 0.286], [-1.573, 0.908, 0.286], [0.0, 3.632, 0.286], [1.573, 6.356, 0.286], [-6.291, 3.632, 2.252], [3.145, 3.632, 2.252], [-3.145, 3.632, 2.252], [-1.573, 6.356, 2.252], [-1.573, 0.908, 2.252], [0.0, 3.632, 2.252], [1.573, 6.356, 2.252], [-4.718, 2.724, 2.919], [-3.145, 5.448, 2.919], [-1.573, 2.724, 2.919], [0.0, 5.448, 2.919], [0.0, 0.0, 2.919], [1.573, 2.724, 2.919], [3.145, 5.448, 2.919], [-4.721, 2.73, 4.823], [-3.146, 5.452, 4.818], [-1.566, 2.723, 4.823], [-0.003, 5.445, 4.818], [0.004, -0.001, 4.818], [1.572, 2.724, 4.825], [3.142, 5.443, 4.823], [-6.296, 3.636, 5.391], [3.145, 3.626, 5.391], [-3.139, 3.637, 5.366], [-1.573, 6.356, 5.384], [-1.57, 0.901, 5.368], [0.005, 3.634, 5.393], [1.565, 6.358, 5.366], [1.549, 6.365, 7.327], [-3.123, 3.648, 7.328], [-1.568, 0.883, 7.332], [-1.573, 6.356, 7.355], [3.137, 3.615, 7.376], [-6.302, 3.648, 7.376], [0.017, 3.633, 7.38], [3.122, 5.455, 7.949], [-4.7, 2.741, 7.944], [-1.568, 2.7, 7.957], [-0.009, 5.457, 8.024], [-3.134, 5.451, 8.025], [-1.574, 8.159, 8.027], [1.573, 2.724, 8.06], [3.063, 5.506, 9.822], [-4.626, 2.764, 9.814], [-1.583, 2.622, 9.833], [0.008, 5.477, 9.938], [-3.134, 5.432, 9.939], [-1.59, 8.161, 9.943], [1.573, 2.727, 10.019], [3.158, 3.686, 10.491], [-6.25, 3.596, 10.486], [-0.051, 3.622, 10.488], [1.545, 6.438, 10.485], [-1.622, 0.838, 10.492], [-3.068, 3.619, 10.496], [-1.576, 6.35, 10.678], [-1.31, 3.958, 12.448], [4.061, 4.658, 12.449], [-5.809, 2.408, 12.468], [-0.417, 1.113, 14.329], [1.175, 5.323, 14.322], [-3.839, 4.552, 14.348], [-1.545, 6.381, 16.065], [1.588, 2.764, 16.221], [-3.119, 1.826, 16.134], [-1.068, 3.7, 17.883], [-5.74, 2.753, 17.887], [3.719, 4.57, 17.9], [-0.504, 0.957, 19.626], [1.053, 5.512, 19.645], [-3.642, 4.584, 19.706], [-1.549, 6.465, 21.423], [1.536, 2.812, 21.379], [-3.103, 1.814, 21.424], [-1.101, 3.776, 23.147], [-5.669, 2.861, 23.1], [3.623, 4.512, 23.186]]}}], "notes_on_the_results": {"notes": ["the search could add or remove atoms at the chemical potentials given, as if from a reservoir, and the interface energy includes what that gained; had the two crystals been their only source, with pure elements left over or the alloy's proportions shifted, the same cells would give 2.70 J/m², or less if those elements reacted in turn"]}, "run_times": ["structure search with the learned potential PET-MAD, 2 runs (151 atoms): 448 to 452 s each on 16 vCPUs (Intel Xeon).", "r²SCAN relaxation in our DFT code, 2 runs (151 atoms): 356 to 585 s each on 16 vCPUs (Intel Xeon).", "r²SCAN single point in our DFT code (151 atoms): 721 s on 16 vCPUs (Intel Xeon).", "r²SCAN single point in our DFT code (151 atoms): 165 s on 16 vCPUs (AMD EPYC)."]}